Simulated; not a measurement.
{"formula": "K2FePu3O12", "space_group": "C2/m", "property": "magnetic ordering temperature, exchange couplings and magnons", "method": {"name": "r²SCAN+U (U = 2.5 eV on Fe and 1 eV on Pu) fit to collinear orders' energies, with a classical Monte Carlo", "program": "The DFT code and UppASD 6.0.2", "known_error": "On oxides and fluorides with a U it was mostly too low, and came within a quarter of the measured ordering temperature for 7 of 9 in our first test but only 1 of 11 in a second, where it gave 0.1 to 2 times the measured one, and it was far too high for a ferromagnetic iodide."}, "notes": ["The couplings are from the energies of collinear orders, with the relaxed crystal held. 25 runs were made, in cells of up to 36 atoms. The k-meshes have 18 to 36 points.", "The Curie–Weiss temperature is much rougher than an ordering temperature, and can have the wrong sign where couplings compete.", "With a U the couplings and magnons may still be too strong. Classical spins order too low, which can hide that in the temperature.", "An element's sites are numbered as they come in the structure.", "The remaining notes are on the crystal's structure and ground state.", "In our tests on oxides, the gap in r²SCAN with a U missed measured ones by 0.5 eV on average, and was about as often too wide as too narrow.", "With spin–orbit coupling a gap in r²SCAN+U is usually too narrow, so it needn't be nearer the real one than the gap without.", "r²SCAN+U can choose the wrong magnetic order, or give one to a crystal that really has none.", "With a U, an order of the d orbitals can distort a crystal far more than it really does."], "caution": "The crystal's structure or ground state is in some doubt; see the notes after the results.", "values": {"curie_temperature_K": null}, "structure": {"cell": {"a": 12.177, "b": 7.851, "c": 7.324, "beta": 126.37}, "sites": [["K", "4i", 0.3594, 0, 0.1515], ["Fe", "2a", 0, 0, 0], ["Pu", "2c", 0, 0, 0.5], ["Pu", "4f", 0.25, 0.25, 0.5], ["O", "4i", 0.0756, 0, 0.808], ["O", "4i", 0.2222, 0, 0.5987], ["O", "8j", 0.0911, 0.2941, 0.4713], ["O", "8j", 0.1402, 0.1748, 0.1812]], "relaxed_in": "r²SCAN+U (U = 2.5 eV on Fe and 1 eV on Pu)", "starting_structure": "a calculated one from the Alexandria database"}, "ground_state": {"method": "r²SCAN+U", "program": "dft", "energy_above_hull_meV_per_atom": 83, "magnetic_order": "ferromagnetic"}, "notes_on_the_results": {"notes": ["Because of the f moments of Pu, none of the figures below is given as a value.", "They are fitted to E = −Σ J e·e over pairs of unit vectors, so a positive J favours parallel spins. There are 16 couplings, out to 7.3 Å, which take in those of longer bonds. Of the couplings, 8 are too small to tell from none, and taken as none. The fit has no separate term for 3 bonds within that reach, the shortest at 7.30 Å, so their couplings are either missing or taken in by others. The fit misses the energies by 0.26 meV per spin, where those energies span 62 meV per spin. The spins are Fe 5.0, Pu2 1.0 and Pu1 3.0 μB, by the orders' net moments. Spin–orbit coupling is left out, and the functional describes the f moments of Pu badly, so what follows may be far from the truth.", "The chief couplings in meV, each with the first atom's number of such neighbours: Pu2–Pu1 +2.4 (2 at 3.62 Å), −0.9 (2 at 6.35 Å); Fe–Pu2 +18.9 (4 at 3.65 Å); Fe–Pu1 +23.7 (2 at 3.66 Å); Pu2–Pu2 −1.6 (2 at 3.93 Å), −0.6 (2 at 6.09 Å); Fe–Fe +0.6 (4 at 7.24 Å), +4.9 (4 at 7.30 Å).", "All of one atom's couplings add up to: Fe +145, Pu2 +36.5, Pu1 +53.6 meV.", "In the model this order is stable against every small turn, so no spiral, canting or other order lies lower.", "In a classical Monte Carlo (UppASD) it orders at 186 K, against 325 K in mean field. The Curie–Weiss temperature is +296 K for these classical spins.", "Magnons, by UppASD's linear spin-wave theory without anisotropy: their band is 117 meV wide, and the stiffness D of ħω = Dq² is 121 meV Å², the geometric mean of three principal values that run from 78 to 260. That is an exchange stiffness A of 1.7 pJ/m.", "With the same couplings, quantum spins that all had one S would have mean-field and Curie–Weiss temperatures (S + 1)/S times as large as these classical ones. But the model's moments differ in size, and if the real spins do too, no such factor holds.", "The remaining notes are on the crystal's structure and ground state.", "The crystal's relaxation moved far from the starting structure.", "The crystal's relaxation began in space group R-3m with 18 atoms in the primitive cell, and didn't keep that symmetry.", "The ground state's moments on plutonium are the spins alone, without the orbital moments that spin–orbit coupling brings. The real moments on plutonium, and their order, may be quite different, or they may vanish."]}, "run_times": {"this_property": ["r²SCAN+U single point, 21 runs (spin-polarised): from 35 s (18 atoms, 36 k-points) to 3.5 min (36 atoms, 24 k-points) on 16 vCPUs, summing to 37 min.", "r²SCAN+U single point, 4 runs (18 atoms, 36 k-points, spin-polarised): 1.8 to 1.9 min each on 4 vCPUs (Intel Xeon), summing to 7.7 min.", "UppASD, classical Heisenberg Monte Carlo temperature scan with the model's ground state and spin waves (4 spins and 22 couplings per cell, supercells of some thousands of spins): 22 s on 16 vCPUs (AMD EPYC).", "Together these used 11 vCPU-hours."]}}